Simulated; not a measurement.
{"formula": "Cs3LaTb2Te6", "space_group": "C2/m", "property": "refractive index and optical absorption", "method": {"name": "r²SCAN+rVV10 by independent particles, moved to HSE06's gap, without excitons, local fields, phonons or spin–orbit coupling", "program": "our DFT code", "known_error": "We have no test with 4f electrons held in the core, and in our tests on 54 other crystals with direct gaps over 1.2 eV, it missed the refractive index measured below the gap by 3% on average."}, "notes": ["The onsets share the error of HSE06's gap. In our tests on six semiconductors with 4f electrons in the core, HSE06's gap was narrower than the measured one, mostly an edge of absorption, by 0.35 eV on average and by up to 0.6.", "Coordinates of k are in the reciprocal axes of the conventional cell.", "The remaining notes are on the crystal's structure and ground state.", "Tb is calculated as trivalent, with its 4f electrons held in the core, so their moment and levels are left out. Its PAW file is pslibrary's, regenerated with an added f projector that was set by agreement with VASP.", "The gap in r²SCAN+rVV10 is typically 20 to 30% too narrow, by our tests.", "With spin–orbit coupling a gap in r²SCAN+rVV10 is usually too narrow, so it needn't be nearer the real one than the gap without.", "The ground state's values with spin–orbit coupling are our DFT code's without it, plus the changes that VASP finds in r²SCAN, since our DFT code can't add it with our PAW files that hold 4f electrons in the core."], "caution": "Some of these results are doubtful; see the notes after them.", "structure": {"cell": {"a": 7.935, "b": 13.743, "c": 9.247, "beta": 106.63}, "sites": [["Cs", "2a", 0, 0, 0], ["Cs", "4g", 0, 0.337, 0], ["La", "2d", 0, 0.5, 0.5], ["Tb", "4h", 0, 0.1671, 0.5], ["Te", "4i", 0.2201, 0, 0.6929], ["Te", "8j", 0.2371, 0.3279, 0.6947]], "relaxed_in": "r²SCAN+rVV10", "starting_structure": "a calculated one from the Alexandria database"}, "values": {"refractive_index_at_long_wavelengths": 2.45, "electronic_permittivity": 6.01, "refractive_index_at_589_nm": 2.74, "refractive_index_at_589_nm_by_polarisation": {"perpendicular to the ab plane": 2.6, "along b": 2.81, "along a": 2.81}, "birefringence_at_long_wavelengths": 0.114, "birefringence_at_589_nm": 0.211, "abbe_number": null, "onset_of_direct_absorption_at_1_per_μm_eV": 2.71, "onset_above_band_gap_eV": 0.71, "onset_of_direct_absorption_at_10_per_μm_eV": 2.83, "direct_absorption_at_589_nm_per_μm": 0, "efficiency_of_an_ideal_solar_cell_0.5_μm_thick_by_direct_absorption_percent": 6.3}, "ground_state": {"method": "r²SCAN+rVV10", "program": "our DFT code", "energy_above_hull_meV_per_atom": 5, "magnetic_order_without_4f_moments": "none"}, "notes_on_the_results": {"notes": ["Every transition is moved up by 0.40 eV, which makes the least direct gap 2.52 eV, as in HSE06. The band gap in HSE06 is 2.00 eV, and without phonons nothing is absorbed between the two.", "The transition across r²SCAN+rVV10's least direct gap, at a point near k = (0.51, 0.32, −0.45), is weak: its Kane energy 2|p|²/m is 0.01 eV, as a mean over polarisations. The first transition at that point whose mean Kane energy is 1 eV or more lies 0.25 eV higher.", "The polarisations' onsets lie close together: their spread, from where one reaches 1 per μm to where all do, is 0.06 eV.", "Up to 10 eV, the mean ε₂, smoothed by 0.1 eV, has peaks of 9.2 at 3.2 eV and 8.2 at 5.3 eV.", "The mean index rises by 0.3759 from 656 to 486 nm, for an Abbe number of 4.6, which doesn't count, since the crystal absorbs at or near those wavelengths.", "Sunlight (AM1.5G) offers 14.7 mA/cm² above the band gap of 2.00 eV, of which a film 500 nm thick on a mirror, with no reflection at its front, absorbs 4.1 by direct transitions. With only the radiative loss of a perfect absorber with that gap, a film's efficiency would be 6.3%. With so indirect a gap a real film also absorbs with a phonon's help, as silicon does, and could be far more efficient.", "If p, d or f levels of Te form a band edge, spin–orbit coupling mixes them, which can brighten a weak or forbidden transition, though not one that parity forbids. The 4f electrons of Tb are held in the core, so every transition from or to them is missing, and the real crystal can absorb light below these onsets. r²SCAN+rVV10 misplaces the f levels of La, so the transitions from or to them are unreliable.", "Spin–orbit coupling, which is left out, narrows the least direct gap by an estimated 0.12 eV, and may move the onsets by as much.", "The remaining notes are on the crystal's structure and ground state.", "The ground state's band edges weren't searched for again with spin–orbit coupling, so its gap with that may be too wide."]}, "run_times": {"this_property": ["Our DFT code, HSE06 single point with band energies (12 atoms, 3×3×3 k-mesh, bands at 8 k-points): 8.9 min on 16 vCPUs (Intel Xeon).", "Our DFT code, r²SCAN+rVV10 single point with independent-particle optics (12 atoms, 40 k-points, 20-point k-mesh for the optics, 181 bands, k·p interpolation between the k-points): 4.4 min on 4 vCPUs (Intel Xeon).", "Our DFT code, r²SCAN+rVV10 single point with independent-particle optics (12 atoms, 40 k-points, 1 k-point for the optics, 49 empty bands): 85 s on 4 vCPUs (Intel Xeon).", "Together these used 2.8 vCPU-hours."]}}